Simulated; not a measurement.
{"formula": "RbSb2S4", "space_group": "P-1", "property": "spin–orbit splittings at the band edges", "method": {"name": "r²SCAN with spin–orbit coupling", "program": "dft", "known_error": "In our tests on 11 semiconductors with no atom heavier than tellurium, r²SCAN's split-off energies were typically 5% under the measured ones (in Carrier and Wei, arXiv:cond-mat/0403409), while its gaps are usually too narrow, and its spin splittings have had only one test against measurement (Sakano et al., arXiv:1205.3005)."}, "notes": ["The bands, and so the gap, were made self-consistent with spin–orbit coupling, with no atom moved.", "The crystal has an inversion, which with time reversal keeps every level twofold, so no band's spins are split.", "Coordinates of k are in the reciprocal axes of the conventional cell.", "The remaining notes are on the crystal's structure and ground state.", "The gap in r²SCAN+rVV10 is typically 20 to 30% too narrow, by our tests."], "values": {"r²SCAN_gap_without_the_coupling_eV": 1.44, "r²SCAN_gap_with_the_coupling_eV": 1.43, "valence_top_at": "zone-boundary point k = (0, 0, 0.5)", "conduction_bottom_at": "zone-boundary point k = (0.5, 0.5, 0)", "valence_spin_splitting_meV": 0, "valence_spin_splitting_coefficient_α_eV_Å": 0, "conduction_spin_splitting_meV": 0, "conduction_spin_splitting_coefficient_α_eV_Å": 0}, "structure": {"cell": {"a": 6.267, "b": 6.727, "c": 9.362, "alpha": 81.13, "beta": 87.52, "gamma": 75.16}, "sites": [["Rb", "2i", 0.1795, 0.1718, 0.0675], ["Sb", "2i", 0.1619, 0.1829, 0.5519], ["Sb", "2i", 0.4282, 0.5968, 0.6768], ["S", "2i", 0.088, 0.4817, 0.7215], ["S", "2i", 0.2114, 0.8484, 0.3978], ["S", "2i", 0.3132, 0.9295, 0.7734], ["S", "2i", 0.3993, 0.5783, 0.0763]], "relaxed_in": "r²SCAN+rVV10", "starting_structure": "a calculated one from the Open Quantum Materials Database"}, "ground_state": {"method": "r²SCAN+rVV10", "program": "dft", "energy_above_hull_meV_per_atom": 0, "magnetic_order": "none"}, "notes_on_the_results": {"notes": ["Without the coupling, neither edge is a threefold level that lies clear of the other bands, so no split-off energy is given."]}, "run_times": {"this_property": ["r²SCAN single point (14 atoms, 24 k-points): 19 s on 4 vCPUs (Intel Xeon).", "r²SCAN single point (14 atoms, 120 k-points): 17 s on 16 vCPUs (Intel Xeon).", "r²SCAN single point with band energies, 2 runs (14 atoms, 24 k-points): 8 s (bands at 104 k-points) and 11 s (bands at 73 k-points) on 16 vCPUs.", "r²SCAN single point with band energies, 2 runs (14 atoms, 24 k-points, bands at 15 k-points): 17 to 20 s each on 4 vCPUs (Intel Xeon).", "r²SCAN+SOC single point with band energies (14 atoms, 24 k-points, with a search for the band edges over many further k-points): 78 s on 16 vCPUs (Intel Xeon).", "Together these used 34 vCPU-minutes."]}}